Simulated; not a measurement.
{"series": "A molecule breaks one of a surface atom's bonds (the etchant: H₂O; the proton's relay: none; the surface: β-Si₃N₄(0001) with 6.0 NH₂ and 6.0 NH per nm²; the site: 1; the atom's end groups: F; the atom's bonds to the solid: 3; the kind of bond: one to the solid)", "what_changes": "the bond", "about": "These values are gathered from the members' own records, and the series may have further members that aren't given here. A pair of members is compared in the methods that have both. The methods disagree on it if two put it in opposite orders, each by more than any stated margin, and it's otherwise too close to tell if one is within that margin. Signs are counted likewise. A percentage is null where the mean size is within the margin. Agreement between methods doesn't show that they're right.", "quantities": [{"quantity": "the barrier from the lowest earlier minimum on the surface to the saddle, in eV", "methods_and_checks": ["Plane-wave PAW DFT on slabs in the DFT code, with no zero-point terms. A learned potential proposed the structures, r²SCAN+rVV10 converged them, and any other method is a single point on those. Where 17 saddles from the same search were set against experiments, mostly for small molecules on silicon and metals, r²SCAN+rVV10's energy from the gas was off by 0.38 eV on average (70% of their mean size), and too low in 16. Against seven measured activation energies of eliminations from silanes, halodisilanes and germanes in the gas, r²SCAN+rVV10 with zero-point terms was off by 0.18 eV on average (8%), and missed our mark on the changes between like reactions (0.28 eV off, or about 100% of their mean size). On those molecules ωB97M-V (7%) and CCSD(T) (5%) met our marks. The highest step of one atom's removal didn't predict the measured activation energies of eight whole etches of Si and SiO₂, and missed our mark. Three of those, all by halogens or their atoms, had a stage for which no path to a stable product was found, and the other five were off by 0.8 eV on average (about 80%). RPBE has no dispersion term, so can put a state that dispersion binds, as it does a large adsorbed molecule, far too high. The methods' agreement is therefore also counted without it. A value “on a cluster” is a hybrid's on the slab, corrected to the named method on a cluster that is cut from it, and so isn't independent of that hybrid's."], "members": [{"member": "to *N (a back bond)", "note": "Its own record lists a doubt.", "r²SCAN+rVV10": 1.73, "CCSD(T) on a cluster": 1.87, "HSE06-D3(BJ)": 1.82, "rev-vdW-DF2": 1.66, "RPBE": 1.82, "ωB97M-V": 1.8}, {"member": "to *NH (a back bond)", "note": "Its own record lists a doubt. The bond may stay as a dative one, so this is an addition across it.", "r²SCAN+rVV10": 1.75, "CCSD(T) on a cluster": 1.96, "HSE06-D3(BJ)": 1.81, "rev-vdW-DF2": 1.69, "RPBE": 2.02, "ωB97M-V": 1.89}], "agreement": {"margin": 0.03, "all methods but CCSD(T) on a cluster and RPBE": {"on_each_member's_sign": {"agree": 2, "disagree": 0}, "on_each_pair's_order": {"agree": 0, "disagree": 0, "too_close_to_tell": 1}}, "all methods": {"on_each_member's_sign": {"agree": 2, "disagree": 0}, "on_each_pair's_order": {"agree": 0, "disagree": 0, "too_close_to_tell": 1}}, "HSE06-D3(BJ) against r²SCAN+rVV10": {"on_each_member's_sign": {"agree": 2, "disagree": 0}, "on_each_pair's_order": {"agree": 0, "disagree": 0, "too_close_to_tell": 1}, "mean_difference": 0.075, "mean_absolute_difference_as_percent_of_the_mean_size": 4.3, "mean_absolute_difference_in_changes_between_members_as_percent_of_their_mean_size": null}, "rev-vdW-DF2 against r²SCAN+rVV10": {"on_each_member's_sign": {"agree": 2, "disagree": 0}, "on_each_pair's_order": {"agree": 0, "disagree": 0, "too_close_to_tell": 1}, "mean_difference": -0.065, "mean_absolute_difference_as_percent_of_the_mean_size": 3.7, "mean_absolute_difference_in_changes_between_members_as_percent_of_their_mean_size": null}, "ωB97M-V against r²SCAN+rVV10": {"on_each_member's_sign": {"agree": 2, "disagree": 0}, "on_each_pair's_order": {"agree": 0, "disagree": 0, "too_close_to_tell": 1}, "mean_difference": 0.105, "mean_absolute_difference_as_percent_of_the_mean_size": 6.0, "mean_absolute_difference_in_changes_between_members_as_percent_of_their_mean_size": null}, "CCSD(T) on a cluster against r²SCAN+rVV10": {"on_each_member's_sign": {"agree": 2, "disagree": 0}, "on_each_pair's_order": {"agree": 0, "disagree": 0, "too_close_to_tell": 1}, "mean_difference": 0.175, "mean_absolute_difference_as_percent_of_the_mean_size": 10.1, "mean_absolute_difference_in_changes_between_members_as_percent_of_their_mean_size": null}, "RPBE against r²SCAN+rVV10": {"on_each_member's_sign": {"agree": 2, "disagree": 0}, "on_each_pair's_order": {"agree": 0, "disagree": 0, "too_close_to_tell": 1}, "mean_difference": 0.18, "mean_absolute_difference_as_percent_of_the_mean_size": 10.3, "mean_absolute_difference_in_changes_between_members_as_percent_of_their_mean_size": null}}}, {"quantity": "the largest rise on the whole way from the reactants to the products, any desorption included, in eV", "methods_and_checks": ["Plane-wave PAW DFT on slabs in the DFT code, with no zero-point terms. A learned potential proposed the structures, r²SCAN+rVV10 converged them, and any other method is a single point on those. Where 17 saddles from the same search were set against experiments, mostly for small molecules on silicon and metals, r²SCAN+rVV10's energy from the gas was off by 0.38 eV on average (70% of their mean size), and too low in 16. Against seven measured activation energies of eliminations from silanes, halodisilanes and germanes in the gas, r²SCAN+rVV10 with zero-point terms was off by 0.18 eV on average (8%), and missed our mark on the changes between like reactions (0.28 eV off, or about 100% of their mean size). On those molecules ωB97M-V (7%) and CCSD(T) (5%) met our marks. The highest step of one atom's removal didn't predict the measured activation energies of eight whole etches of Si and SiO₂, and missed our mark. Three of those, all by halogens or their atoms, had a stage for which no path to a stable product was found, and the other five were off by 0.8 eV on average (about 80%). RPBE has no dispersion term, so can put a state that dispersion binds, as it does a large adsorbed molecule, far too high. The methods' agreement is therefore also counted without it. A value “on a cluster” is a hybrid's on the slab, corrected to the named method on a cluster that is cut from it, and so isn't independent of that hybrid's."], "members": [{"member": "to *N (a back bond)", "note": "Its own record lists a doubt.", "r²SCAN+rVV10": 1.73, "CCSD(T) on a cluster": 1.87, "HSE06-D3(BJ)": 1.82, "rev-vdW-DF2": 1.66, "RPBE": 1.82, "ωB97M-V": 1.8}, {"member": "to *NH (a back bond)", "note": "Its own record lists a doubt. The bond may stay as a dative one, so this is an addition across it.", "r²SCAN+rVV10": 1.75, "CCSD(T) on a cluster": 1.96, "HSE06-D3(BJ)": 1.81, "rev-vdW-DF2": 1.69, "RPBE": 2.02, "ωB97M-V": 1.89}], "agreement": {"margin": 0.03, "all methods but CCSD(T) on a cluster and RPBE": {"on_each_member's_sign": {"agree": 2, "disagree": 0}, "on_each_pair's_order": {"agree": 0, "disagree": 0, "too_close_to_tell": 1}}, "all methods": {"on_each_member's_sign": {"agree": 2, "disagree": 0}, "on_each_pair's_order": {"agree": 0, "disagree": 0, "too_close_to_tell": 1}}, "HSE06-D3(BJ) against r²SCAN+rVV10": {"on_each_member's_sign": {"agree": 2, "disagree": 0}, "on_each_pair's_order": {"agree": 0, "disagree": 0, "too_close_to_tell": 1}, "mean_difference": 0.075, "mean_absolute_difference_as_percent_of_the_mean_size": 4.3, "mean_absolute_difference_in_changes_between_members_as_percent_of_their_mean_size": null}, "rev-vdW-DF2 against r²SCAN+rVV10": {"on_each_member's_sign": {"agree": 2, "disagree": 0}, "on_each_pair's_order": {"agree": 0, "disagree": 0, "too_close_to_tell": 1}, "mean_difference": -0.065, "mean_absolute_difference_as_percent_of_the_mean_size": 3.7, "mean_absolute_difference_in_changes_between_members_as_percent_of_their_mean_size": null}, "ωB97M-V against r²SCAN+rVV10": {"on_each_member's_sign": {"agree": 2, "disagree": 0}, "on_each_pair's_order": {"agree": 0, "disagree": 0, "too_close_to_tell": 1}, "mean_difference": 0.105, "mean_absolute_difference_as_percent_of_the_mean_size": 6.0, "mean_absolute_difference_in_changes_between_members_as_percent_of_their_mean_size": null}, "CCSD(T) on a cluster against r²SCAN+rVV10": {"on_each_member's_sign": {"agree": 2, "disagree": 0}, "on_each_pair's_order": {"agree": 0, "disagree": 0, "too_close_to_tell": 1}, "mean_difference": 0.175, "mean_absolute_difference_as_percent_of_the_mean_size": 10.1, "mean_absolute_difference_in_changes_between_members_as_percent_of_their_mean_size": null}, "RPBE against r²SCAN+rVV10": {"on_each_member's_sign": {"agree": 2, "disagree": 0}, "on_each_pair's_order": {"agree": 0, "disagree": 0, "too_close_to_tell": 1}, "mean_difference": 0.18, "mean_absolute_difference_as_percent_of_the_mean_size": 10.3, "mean_absolute_difference_in_changes_between_members_as_percent_of_their_mean_size": null}}}, {"quantity": "the saddle's energy from the gas, in eV", "methods_and_checks": ["Plane-wave PAW DFT on slabs in the DFT code, with no zero-point terms. A learned potential proposed the structures, r²SCAN+rVV10 converged them, and any other method is a single point on those. Where 17 saddles from the same search were set against experiments, mostly for small molecules on silicon and metals, r²SCAN+rVV10's energy from the gas was off by 0.38 eV on average (70% of their mean size), and too low in 16. Against seven measured activation energies of eliminations from silanes, halodisilanes and germanes in the gas, r²SCAN+rVV10 with zero-point terms was off by 0.18 eV on average (8%), and missed our mark on the changes between like reactions (0.28 eV off, or about 100% of their mean size). On those molecules ωB97M-V (7%) and CCSD(T) (5%) met our marks. The highest step of one atom's removal didn't predict the measured activation energies of eight whole etches of Si and SiO₂, and missed our mark. Three of those, all by halogens or their atoms, had a stage for which no path to a stable product was found, and the other five were off by 0.8 eV on average (about 80%). RPBE has no dispersion term, so can put a state that dispersion binds, as it does a large adsorbed molecule, far too high. The methods' agreement is therefore also counted without it. A value “on a cluster” is a hybrid's on the slab, corrected to the named method on a cluster that is cut from it, and so isn't independent of that hybrid's."], "members": [{"member": "to *N (a back bond)", "note": "Its own record lists a doubt.", "r²SCAN+rVV10": 1.19, "CCSD(T) on a cluster": 1.4, "HSE06-D3(BJ)": 1.33, "rev-vdW-DF2": 1.21, "RPBE": 1.75, "ωB97M-V": 1.33}, {"member": "to *NH (a back bond)", "note": "Its own record lists a doubt. The bond may stay as a dative one, so this is an addition across it.", "r²SCAN+rVV10": 1.21, "CCSD(T) on a cluster": 1.49, "HSE06-D3(BJ)": 1.32, "rev-vdW-DF2": 1.24, "RPBE": 1.96, "ωB97M-V": 1.41}], "agreement": {"margin": 0.03, "all methods but CCSD(T) on a cluster and RPBE": {"on_each_member's_sign": {"agree": 2, "disagree": 0}, "on_each_pair's_order": {"agree": 0, "disagree": 0, "too_close_to_tell": 1}}, "all methods": {"on_each_member's_sign": {"agree": 2, "disagree": 0}, "on_each_pair's_order": {"agree": 0, "disagree": 0, "too_close_to_tell": 1}}, "HSE06-D3(BJ) against r²SCAN+rVV10": {"on_each_member's_sign": {"agree": 2, "disagree": 0}, "on_each_pair's_order": {"agree": 0, "disagree": 0, "too_close_to_tell": 1}, "mean_difference": 0.125, "mean_absolute_difference_as_percent_of_the_mean_size": 10.4, "mean_absolute_difference_in_changes_between_members_as_percent_of_their_mean_size": null}, "rev-vdW-DF2 against r²SCAN+rVV10": {"on_each_member's_sign": {"agree": 2, "disagree": 0}, "on_each_pair's_order": {"agree": 0, "disagree": 0, "too_close_to_tell": 1}, "mean_difference": 0.025, "mean_absolute_difference_as_percent_of_the_mean_size": 2.1, "mean_absolute_difference_in_changes_between_members_as_percent_of_their_mean_size": null}, "ωB97M-V against r²SCAN+rVV10": {"on_each_member's_sign": {"agree": 2, "disagree": 0}, "on_each_pair's_order": {"agree": 0, "disagree": 0, "too_close_to_tell": 1}, "mean_difference": 0.17, "mean_absolute_difference_as_percent_of_the_mean_size": 14.2, "mean_absolute_difference_in_changes_between_members_as_percent_of_their_mean_size": null}, "CCSD(T) on a cluster against r²SCAN+rVV10": {"on_each_member's_sign": {"agree": 2, "disagree": 0}, "on_each_pair's_order": {"agree": 0, "disagree": 0, "too_close_to_tell": 1}, "mean_difference": 0.245, "mean_absolute_difference_as_percent_of_the_mean_size": 20.4, "mean_absolute_difference_in_changes_between_members_as_percent_of_their_mean_size": null}, "RPBE against r²SCAN+rVV10": {"on_each_member's_sign": {"agree": 2, "disagree": 0}, "on_each_pair's_order": {"agree": 0, "disagree": 0, "too_close_to_tell": 1}, "mean_difference": 0.655, "mean_absolute_difference_as_percent_of_the_mean_size": 54.6, "mean_absolute_difference_in_changes_between_members_as_percent_of_their_mean_size": null}}}, {"quantity": "the adsorption energy, in eV", "methods_and_checks": ["Plane-wave PAW DFT on slabs in the DFT code, with no zero-point terms. A learned potential proposed the structures, r²SCAN+rVV10 converged them, and any other method is a single point on those. Where 17 saddles from the same search were set against experiments, mostly for small molecules on silicon and metals, r²SCAN+rVV10's energy from the gas was off by 0.38 eV on average (70% of their mean size), and too low in 16. Against seven measured activation energies of eliminations from silanes, halodisilanes and germanes in the gas, r²SCAN+rVV10 with zero-point terms was off by 0.18 eV on average (8%), and missed our mark on the changes between like reactions (0.28 eV off, or about 100% of their mean size). On those molecules ωB97M-V (7%) and CCSD(T) (5%) met our marks. The highest step of one atom's removal didn't predict the measured activation energies of eight whole etches of Si and SiO₂, and missed our mark. Three of those, all by halogens or their atoms, had a stage for which no path to a stable product was found, and the other five were off by 0.8 eV on average (about 80%). RPBE has no dispersion term, so can put a state that dispersion binds, as it does a large adsorbed molecule, far too high. The methods' agreement is therefore also counted without it. A value “on a cluster” is a hybrid's on the slab, corrected to the named method on a cluster that is cut from it, and so isn't independent of that hybrid's."], "members": [{"member": "to *N (a back bond)", "note": "Its own record lists a doubt.", "r²SCAN+rVV10": -0.54, "CCSD(T) on a cluster": -0.47, "HSE06-D3(BJ)": -0.48, "rev-vdW-DF2": -0.45, "RPBE": -0.06, "ωB97M-V": -0.48}, {"member": "to *NH (a back bond)", "note": "Its own record lists a doubt. The bond may stay as a dative one, so this is an addition across it.", "r²SCAN+rVV10": -0.54, "CCSD(T) on a cluster": -0.47, "HSE06-D3(BJ)": -0.48, "rev-vdW-DF2": -0.45, "RPBE": -0.06, "ωB97M-V": -0.48}], "agreement": {"margin": 0.03, "all methods but CCSD(T) on a cluster and RPBE": {"on_each_member's_sign": {"agree": 2, "disagree": 0}, "on_each_pair's_order": {"agree": 0, "disagree": 0, "too_close_to_tell": 1}}, "all methods": {"on_each_member's_sign": {"agree": 2, "disagree": 0}, "on_each_pair's_order": {"agree": 0, "disagree": 0, "too_close_to_tell": 1}}, "HSE06-D3(BJ) against r²SCAN+rVV10": {"on_each_member's_sign": {"agree": 2, "disagree": 0}, "on_each_pair's_order": {"agree": 0, "disagree": 0, "too_close_to_tell": 1}, "mean_difference": 0.06, "mean_absolute_difference_as_percent_of_the_mean_size": 11.1, "mean_absolute_difference_in_changes_between_members_as_percent_of_their_mean_size": null}, "rev-vdW-DF2 against r²SCAN+rVV10": {"on_each_member's_sign": {"agree": 2, "disagree": 0}, "on_each_pair's_order": {"agree": 0, "disagree": 0, "too_close_to_tell": 1}, "mean_difference": 0.09, "mean_absolute_difference_as_percent_of_the_mean_size": 16.7, "mean_absolute_difference_in_changes_between_members_as_percent_of_their_mean_size": null}, "ωB97M-V against r²SCAN+rVV10": {"on_each_member's_sign": {"agree": 2, "disagree": 0}, "on_each_pair's_order": {"agree": 0, "disagree": 0, "too_close_to_tell": 1}, "mean_difference": 0.06, "mean_absolute_difference_as_percent_of_the_mean_size": 11.1, "mean_absolute_difference_in_changes_between_members_as_percent_of_their_mean_size": null}, "CCSD(T) on a cluster against r²SCAN+rVV10": {"on_each_member's_sign": {"agree": 2, "disagree": 0}, "on_each_pair's_order": {"agree": 0, "disagree": 0, "too_close_to_tell": 1}, "mean_difference": 0.07, "mean_absolute_difference_as_percent_of_the_mean_size": 13.0, "mean_absolute_difference_in_changes_between_members_as_percent_of_their_mean_size": null}, "RPBE against r²SCAN+rVV10": {"on_each_member's_sign": {"agree": 2, "disagree": 0}, "on_each_pair's_order": {"agree": 0, "disagree": 0, "too_close_to_tell": 1}, "mean_difference": 0.48, "mean_absolute_difference_as_percent_of_the_mean_size": 88.9, "mean_absolute_difference_in_changes_between_members_as_percent_of_their_mean_size": null}}}, {"quantity": "the reaction energy, in eV", "methods_and_checks": ["Plane-wave PAW DFT on slabs in the DFT code, with no zero-point terms. A learned potential proposed the structures, r²SCAN+rVV10 converged them, and any other method is a single point on those. Where 17 saddles from the same search were set against experiments, mostly for small molecules on silicon and metals, r²SCAN+rVV10's energy from the gas was off by 0.38 eV on average (70% of their mean size), and too low in 16. Against seven measured activation energies of eliminations from silanes, halodisilanes and germanes in the gas, r²SCAN+rVV10 with zero-point terms was off by 0.18 eV on average (8%), and missed our mark on the changes between like reactions (0.28 eV off, or about 100% of their mean size). On those molecules ωB97M-V (7%) and CCSD(T) (5%) met our marks. The highest step of one atom's removal didn't predict the measured activation energies of eight whole etches of Si and SiO₂, and missed our mark. Three of those, all by halogens or their atoms, had a stage for which no path to a stable product was found, and the other five were off by 0.8 eV on average (about 80%). RPBE has no dispersion term, so can put a state that dispersion binds, as it does a large adsorbed molecule, far too high. The methods' agreement is therefore also counted without it. A value “on a cluster” is a hybrid's on the slab, corrected to the named method on a cluster that is cut from it, and so isn't independent of that hybrid's."], "members": [{"member": "to *N (a back bond)", "note": "Its own record lists a doubt. It's to the lowest product found, which is at another bond or site than the path. The path's own is +0.64 eV in r²SCAN+rVV10.", "r²SCAN+rVV10": -0.17, "CCSD(T) on a cluster": -0.01, "HSE06-D3(BJ)": -0.04, "rev-vdW-DF2": -0.08, "RPBE": 0.38, "ωB97M-V": -0.05}, {"member": "to *NH (a back bond)", "note": "Its own record lists a doubt. The bond may stay as a dative one, so this is an addition across it.", "r²SCAN+rVV10": 0.54, "CCSD(T) on a cluster": 0.68, "HSE06-D3(BJ)": 0.65, "rev-vdW-DF2": 0.61, "RPBE": 1.23, "ωB97M-V": 0.64}], "agreement": {"margin": 0.03, "all methods but CCSD(T) on a cluster and RPBE": {"on_each_member's_sign": {"agree": 2, "disagree": 0}, "on_each_pair's_order": {"agree": 1, "disagree": 0}}, "all methods": {"on_each_member's_sign": {"agree": 1, "disagree": 1}, "on_each_pair's_order": {"agree": 1, "disagree": 0}}, "HSE06-D3(BJ) against r²SCAN+rVV10": {"on_each_member's_sign": {"agree": 2, "disagree": 0}, "on_each_pair's_order": {"agree": 1, "disagree": 0}, "mean_difference": 0.12, "mean_absolute_difference_as_percent_of_the_mean_size": 33.8, "mean_absolute_difference_in_changes_between_members_as_percent_of_their_mean_size": 2.8}, "rev-vdW-DF2 against r²SCAN+rVV10": {"on_each_member's_sign": {"agree": 2, "disagree": 0}, "on_each_pair's_order": {"agree": 1, "disagree": 0}, "mean_difference": 0.08, "mean_absolute_difference_as_percent_of_the_mean_size": 22.5, "mean_absolute_difference_in_changes_between_members_as_percent_of_their_mean_size": 2.8}, "ωB97M-V against r²SCAN+rVV10": {"on_each_member's_sign": {"agree": 2, "disagree": 0}, "on_each_pair's_order": {"agree": 1, "disagree": 0}, "mean_difference": 0.11, "mean_absolute_difference_as_percent_of_the_mean_size": 31.0, "mean_absolute_difference_in_changes_between_members_as_percent_of_their_mean_size": 2.8}, "CCSD(T) on a cluster against r²SCAN+rVV10": {"on_each_member's_sign": {"agree": 1, "disagree": 0, "too_close_to_tell": 1}, "on_each_pair's_order": {"agree": 1, "disagree": 0}, "mean_difference": 0.15, "mean_absolute_difference_as_percent_of_the_mean_size": 42.3, "mean_absolute_difference_in_changes_between_members_as_percent_of_their_mean_size": 2.8}, "RPBE against r²SCAN+rVV10": {"on_each_member's_sign": {"agree": 1, "disagree": 1}, "on_each_pair's_order": {"agree": 1, "disagree": 0}, "mean_difference": 0.62, "mean_absolute_difference_as_percent_of_the_mean_size": 174.6, "mean_absolute_difference_in_changes_between_members_as_percent_of_their_mean_size": 19.7}}}]}